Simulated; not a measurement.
{"material": "amorphous SiO₂/largely crystalline HfO₂ with an oxide layer of 75% Ti and 25% Yb", "family": "dipole layers between amorphous silica and largely crystalline hafnia", "design": {"dopant": "Ti", "codopant": "Yb", "share": 25}, "added_cations_1e14_per_cm2": {"Ti": 5.44, "Yb": 1.81}, "method": "Learned potentials made this structure. NEP89 quenched the two films, and PET-MAD relaxed them, and then, with every mass set to 25 u, melted the middle of the stack at 5000 K, held it at 3200 K for 4.5 ps, cooled it to 1400 K in 9 ps and then to 100 K, and relaxed it. r²SCAN in VASP at 420 eV (PAW, Γ point, dipole correction) then relaxed it for up to 12 steps, towards 0.12 eV/Å. Atoms tagged 0 stayed where the potentials put them, and those tagged 2 moved as one body. A threshold shift is the vacuum step of a blank, which is the same stack with a layer of HfO₂, less this stack's. The learned potential is poor for open 4f shells, so it melted Lu in place of Yb, and only the DFT relaxation tells the two apart. There Yb is trivalent, with its 4f electrons held in the core, so their levels are left out of the gap. Our DFT code has no PAW file of Eu, Gd or Yb with 4f in the core, so VASP calculated these cells. The undoped ones are our DFT code's.", "check_against_measurements": "This method missed its check: for six elements, differences between mean shifts were 0.32 V off, where 0.25 was allowed and predicting no change gives 0.44. That supports a large change's direction, and not its size. The other quantities are unchecked. Measured with Ti alone, in other stacks: about +0.25 V for 1 nm of its oxide (Maeng et al., Applied Physics Letters 96, 082905, 2010). No measured shift was compared for Yb.", "limits": "There is no silicon channel, gate metal or fixed charge, and the layer was put at the interface by hand. The potentials have no explicit long-range electrostatics. PET-MAD's energies favour large dipoles more than r²SCAN's do, so it probably exaggerates differences between layers. The slab's free faces can set its gap. The melt's height is fixed by an assumed volume for each oxide, which the added thickness mostly repeats.", "note": "This is one small glass. Its step scatters from glass to glass by 0.6 to 1.2 V, depending on the layer, so only the mean of many is a prediction. A state's shares are of its weight inside VASP's PAW spheres, and another division would give other shares.", "zero_of_the_shifts": "The blank only adds HfO₂ to HfO₂, which should shift nothing, yet its vacuum step lies 0.26 ± 0.05 V from that of the stack with no layer, for an unknown cause. So the zero of these shifts is unsure by about that much, and those from the blank were mostly more negative than the measured ones. This layer's mean shift is negative from the blank and positive from the stack with no layer, so the calculation doesn't show which way it moves a threshold.", "threshold_shift_of_all_cells_V": {"mean": -0.087, "standard_error": 0.07, "cells": 126, "mean_from_the_stack_with_no_layer": 0.182}, "r2SCAN": {"vacuum_step_hafnia_less_silica_eV": -1.66, "slab_gap_eV": 2.903, "highest_filled_state_shares": {"Si": 0.0, "O": 0.92, "Hf": 0.05, "Yb": 0.03, "Ti": 0.0}, "lowest_empty_state_shares": {"Si": 0.0, "O": 0.08, "Hf": 0.02, "Yb": 0.0, "Ti": 0.9}, "threshold_shift_V": -0.172, "largest_force_left_eV_per_angstrom": 0.114, "dopants": {"Ti": {"effective_coordination_number": 4.74, "oxygen_bond_angstrom": 1.906, "share_of_its_oxygens_on_Si": 0.44, "share_of_its_oxygens_on_Hf": 0.56}, "Yb": {"effective_coordination_number": 6.04, "oxygen_bond_angstrom": 2.22, "share_of_its_oxygens_on_Si": 0.27, "share_of_its_oxygens_on_Hf": 0.64}}, "Si_O_Si_bridges": 41, "oxygens_on_one_Si": 14, "O_O_bonds": 0}, "structure_from_the_learned_potentials": {"cell_angstrom": [10.5, 10.5, 29.0], "elements": "Si O O O O Si O Si O O O O O O O O Si O O O O Si Si O Si Si Si Si O O O O O O O O O Si O O O Si Si O O O Si O Si Si Si Si O O Si O O O O O O O Si Si O O Si Si O Si O O Hf O O O Hf O O Hf O Hf Hf Hf O O O Hf Hf Hf O O O O O O O O O O O Hf O Hf Hf O O O Hf Hf O Hf O Hf O O O O O Hf Hf O O O O O Hf O O O O Hf Hf O Hf O O O O O O O Hf Hf O Yb Ti O Ti O O O O O Yb O O O O O Ti O O O Ti Ti Ti", "tags": "11111001100110100000000001110111011111111100100110011011011010110000000121211111112121121212121212212222112111111121222221222111221221112222122211111111111111111111111", "positions_angstrom": [[1.498, 9.592, 11.377], [5.941, 4.039, 11.314], [6.812, 2.76, 13.319], [1.641, 7.976, 11.283], [4.202, 0.137, 10.396], [8.188, 0.898, 6.806], [1.486, 5.811, 5.158], [4.071, 0.434, 11.981], [0.787, 5.522, 12.197], [5.612, 6.841, 7.154], [10.018, 4.666, 8.417], [8.25, 3.436, 10.162], [2.616, 3.982, 15.765], [2.063, 1.444, 7.778], [8.962, 9.138, 10.139], [3.98, 1.221, 5.829], [5.26, 0.381, 6.4], [0.76, 6.857, 7.473], [5.217, 0.581, 8.0], [10.128, 4.132, 5.91], [8.543, 2.496, 7.133], [6.962, 6.324, 7.953], [1.515, 7.2, 6.067], [6.756, 0.891, 5.994], [4.861, 9.972, 9.108], [1.836, 6.345, 11.268], [9.412, 2.358, 10.597], [7.28, 1.916, 14.606], [9.312, 0.175, 5.832], [4.434, 1.989, 12.23], [10.282, 3.118, 11.724], [3.289, 6.077, 11.949], [3.102, 7.544, 6.28], [0.079, 9.931, 12.074], [5.049, 10.067, 12.935], [2.577, 10.378, 12.313], [6.282, 9.387, 9.704], [1.957, 2.744, 14.982], [1.57, 10.276, 9.91], [10.385, 1.722, 9.384], [6.684, 5.503, 9.33], [5.426, 3.231, 12.623], [1.259, 4.335, 5.871], [4.125, 8.691, 8.415], [1.618, 5.796, 9.736], [7.865, 5.227, 7.087], [2.407, 1.551, 6.147], [6.578, 8.52, 14.321], [0.36, 4.102, 12.899], [0.943, 5.465, 8.294], [9.067, 4.085, 7.166], [7.753, 9.152, 9.073], [9.933, 4.472, 14.157], [0.387, 9.993, 7.697], [9.068, 9.998, 11.508], [0.522, 2.271, 15.69], [1.448, 0.438, 5.451], [8.66, 1.042, 11.23], [8.037, 5.781, 11.61], [7.754, 7.709, 8.385], [1.657, 3.232, 13.468], [8.077, 10.421, 8.152], [7.276, 4.698, 10.633], [5.068, 9.088, 14.216], [0.643, 8.482, 5.514], [5.111, 9.277, 6.075], [0.287, 9.986, 6.073], [4.492, 8.036, 6.958], [2.027, 2.975, 5.414], [0.948, 0.635, 8.698], [1.867, 4.512, 7.374], [4.612, 4.19, 13.666], [8.408, 9.704, 22.304], [0.7, 0.54, 17.881], [4.527, 9.697, 23.79], [5.957, 6.085, 19.927], [10.013, 0.802, 19.627], [3.516, 2.691, 20.216], [10.376, 2.682, 19.961], [2.045, 6.19, 18.589], [8.411, 1.076, 18.493], [4.915, 7.882, 19.685], [0.573, 0.942, 23.401], [2.199, 9.612, 18.516], [7.293, 0.955, 22.021], [8.664, 6.272, 20.002], [10.159, 9.674, 15.576], [5.824, 0.95, 23.414], [10.086, 7.644, 16.348], [3.165, 6.188, 22.31], [3.439, 9.59, 20.141], [1.718, 9.69, 23.828], [3.404, 6.26, 20.167], [4.527, 6.191, 23.792], [0.888, 7.877, 18.157], [1.72, 6.187, 23.829], [7.905, 2.868, 15.781], [6.972, 6.203, 23.842], [1.722, 2.688, 23.828], [3.469, 7.827, 17.989], [4.577, 4.447, 21.827], [0.575, 7.94, 23.405], [4.573, 0.945, 21.829], [0.574, 4.44, 23.404], [4.779, 4.372, 19.719], [4.871, 2.768, 16.645], [4.53, 2.699, 23.784], [8.493, 4.145, 18.38], [7.754, 7.2, 13.019], [10.048, 7.986, 19.763], [6.346, 7.87, 18.167], [4.713, 1.003, 19.666], [2.756, 1.336, 15.299], [10.029, 4.572, 19.613], [9.82, 0.954, 21.817], [3.454, 4.735, 18.153], [9.824, 7.949, 21.822], [4.577, 7.94, 21.832], [9.777, 9.704, 23.775], [5.824, 4.45, 23.416], [8.41, 6.203, 22.31], [9.01, 7.642, 14.556], [7.295, 7.952, 22.024], [6.973, 2.701, 23.836], [6.97, 9.701, 23.834], [8.668, 9.632, 20.172], [7.406, 6.125, 18.301], [5.918, 9.722, 19.887], [2.046, 0.94, 22.013], [9.779, 6.198, 23.783], [5.971, 2.706, 19.659], [8.408, 2.704, 22.306], [3.163, 9.691, 22.311], [0.757, 9.663, 19.99], [7.378, 9.734, 18.4], [0.733, 6.236, 20.104], [9.822, 4.452, 21.821], [2.051, 7.938, 22.02], [7.295, 4.457, 22.026], [2.047, 4.439, 22.015], [5.894, 0.705, 17.824], [9.781, 2.7, 23.777], [5.826, 7.947, 23.419], [3.163, 2.692, 22.306], [8.869, 6.082, 16.704], [9.686, 4.08, 16.196], [4.212, 4.477, 16.512], [3.459, 0.674, 18.057], [4.585, 0.927, 16.369], [0.639, 4.839, 17.927], [4.554, 9.551, 15.703], [8.15, 9.115, 12.51], [8.955, 8.271, 18.044], [4.232, 6.161, 15.625], [6.978, 2.672, 17.75], [2.132, 9.492, 16.391], [8.372, 0.806, 14.157], [7.646, 9.761, 16.361], [1.574, 7.023, 15.884], [5.899, 6.486, 13.015], [4.297, 6.029, 13.487], [5.989, 4.782, 17.703], [5.952, 1.114, 15.124], [3.833, 7.972, 14.046], [3.181, 7.845, 15.921], [0.958, 0.393, 16.088], [8.275, 9.586, 14.779]]}, "structure_after_r2SCAN": {"cell_angstrom": [10.5, 10.5, 29.0], "elements": "Si O O O O Si O Si O O O O O O O O Si O O O O Si Si O Si Si Si Si O O O O O O O O O Si O O O Si Si O O O Si O Si Si Si Si O O Si O O O O O O O Si Si O O Si Si O Si O O Hf O O O Hf O O Hf O Hf Hf Hf O O O Hf Hf Hf O O O O O O O O O O O Hf O Hf Hf O O O Hf Hf O Hf O Hf O O O O O Hf Hf O O O O O Hf O O O O Hf Hf O Hf O O O O O O O Hf Hf O Yb Ti O Ti O O O O O Yb O O O O O Ti O O O Ti Ti Ti", "tags": "11111001100110100000000001110111011111111100100110011011011010110000000121211111112121121212121212212222112111111121222221222111221221112222122211111111111111111111111", "positions_angstrom": [[1.42, 9.55, 11.381], [5.851, 3.944, 11.245], [6.77, 2.596, 13.187], [1.572, 7.931, 11.322], [4.13, 0.111, 10.36], [8.188, 0.898, 6.806], [1.486, 5.811, 5.158], [3.996, 0.359, 11.944], [0.701, 5.469, 12.185], [5.612, 6.841, 7.154], [10.018, 4.666, 8.417], [8.132, 3.338, 10.032], [2.488, 3.76, 15.584], [2.063, 1.444, 7.778], [8.972, 9.107, 10.119], [3.98, 1.221, 5.829], [5.26, 0.381, 6.4], [0.76, 6.857, 7.473], [5.217, 0.581, 8.0], [10.128, 4.132, 5.91], [8.543, 2.496, 7.133], [6.962, 6.324, 7.953], [1.515, 7.2, 6.067], [6.756, 0.891, 5.994], [4.861, 9.972, 9.108], [1.751, 6.3, 11.267], [9.319, 2.302, 10.497], [7.17, 1.715, 14.471], [9.312, 0.175, 5.832], [4.348, 1.905, 12.223], [10.174, 3.112, 11.586], [3.204, 5.925, 11.88], [3.102, 7.544, 6.28], [0.01, 9.899, 12.098], [4.968, 9.92, 12.83], [2.504, 10.331, 12.309], [6.285, 9.398, 9.714], [1.83, 2.525, 14.801], [1.509, 10.257, 9.928], [10.335, 1.694, 9.323], [6.622, 5.481, 9.3], [5.376, 3.124, 12.561], [1.259, 4.335, 5.871], [4.125, 8.691, 8.415], [1.582, 5.791, 9.734], [7.865, 5.227, 7.087], [2.407, 1.551, 6.147], [6.458, 8.327, 14.179], [0.273, 4.008, 12.796], [0.943, 5.465, 8.294], [9.067, 4.085, 7.166], [7.752, 9.154, 9.066], [9.844, 4.294, 14.071], [0.387, 9.993, 7.697], [9.011, 9.958, 11.497], [0.389, 2.052, 15.5], [1.448, 0.438, 5.451], [8.599, 0.99, 11.173], [7.997, 5.633, 11.537], [7.754, 7.709, 8.385], [1.543, 3.061, 13.3], [8.077, 10.421, 8.152], [7.188, 4.597, 10.553], [4.954, 8.902, 14.078], [0.643, 8.482, 5.514], [5.111, 9.277, 6.075], [0.287, 9.986, 6.073], [4.492, 8.036, 6.958], [2.027, 2.975, 5.414], [0.948, 0.635, 8.698], [1.867, 4.512, 7.374], [4.625, 4.052, 13.685], [8.122, 9.394, 22.063], [0.506, 0.28, 17.683], [4.242, 9.387, 23.549], [5.706, 5.769, 19.683], [9.803, 0.518, 19.425], [3.253, 2.395, 19.981], [10.208, 2.385, 19.738], [1.831, 5.895, 18.355], [8.187, 0.812, 18.355], [4.695, 7.587, 19.47], [0.288, 0.633, 23.16], [1.976, 9.327, 18.314], [7.007, 0.645, 21.78], [8.438, 5.995, 19.788], [10.008, 9.414, 15.4], [5.539, 0.64, 23.173], [9.917, 7.398, 16.172], [2.879, 5.878, 22.069], [3.186, 9.293, 19.928], [1.433, 9.38, 23.587], [3.149, 5.959, 19.947], [4.242, 5.882, 23.55], [0.702, 7.596, 17.964], [1.434, 5.878, 23.588], [7.78, 2.647, 15.661], [6.687, 5.894, 23.601], [1.437, 2.379, 23.586], [3.276, 7.575, 17.794], [4.292, 4.138, 21.585], [0.29, 7.631, 23.164], [4.288, 0.635, 21.588], [0.289, 4.131, 23.163], [4.52, 4.081, 19.51], [4.678, 2.498, 16.524], [4.245, 2.39, 23.542], [8.29, 3.866, 18.227], [7.644, 7.08, 12.86], [9.827, 7.698, 19.544], [6.176, 7.584, 18.002], [4.478, 0.72, 19.46], [2.614, 1.106, 15.118], [9.836, 4.274, 19.423], [9.535, 0.645, 21.576], [3.313, 4.534, 17.905], [9.539, 7.639, 21.58], [4.292, 7.63, 21.591], [9.492, 9.394, 23.534], [5.538, 4.14, 23.175], [8.125, 5.894, 22.069], [8.842, 7.413, 14.423], [7.01, 7.642, 21.783], [6.688, 2.392, 23.595], [6.684, 9.392, 23.592], [8.43, 9.325, 19.963], [7.211, 5.825, 18.092], [5.665, 9.424, 19.683], [1.761, 0.63, 21.772], [9.493, 5.888, 23.542], [5.713, 2.442, 19.462], [8.123, 2.395, 22.064], [2.878, 9.381, 22.07], [0.522, 9.373, 19.772], [7.159, 9.452, 18.229], [0.505, 5.948, 19.869], [9.536, 4.142, 21.579], [1.765, 7.629, 21.779], [7.009, 4.147, 21.784], [1.761, 4.13, 21.774], [5.694, 0.436, 17.68], [9.495, 2.39, 23.536], [5.54, 7.638, 23.178], [2.877, 2.382, 22.065], [8.733, 5.832, 16.573], [9.542, 3.834, 16.059], [4.126, 4.239, 16.271], [3.253, 0.376, 17.858], [4.412, 0.674, 16.22], [0.47, 4.506, 17.747], [4.427, 9.329, 15.569], [8.08, 9.016, 12.44], [8.789, 8.064, 17.824], [4.096, 5.99, 15.456], [6.788, 2.39, 17.58], [1.962, 9.246, 16.186], [8.295, 0.636, 14.03], [7.473, 9.588, 16.219], [1.407, 6.753, 15.717], [5.806, 6.355, 12.809], [4.232, 5.887, 13.386], [5.847, 4.514, 17.416], [5.837, 0.928, 14.985], [3.71, 7.803, 13.874], [3.012, 7.612, 15.749], [0.799, 0.168, 15.892], [8.148, 9.413, 14.644]]}, "run_times": ["melt and quench of 2 cells with the learned potential PET-MAD, 64 runs (167 atoms): 2,597 to 5,814 s each on 4 vCPUs (AMD EPYC, Intel Xeon).", "r²SCAN relaxation in VASP, 128 runs (167 atoms): 1,083 to 16,173 s each on 16 vCPUs (AMD EPYC, Intel Xeon).", "HSE06 single point in VASP, 4 runs (167 atoms): 1,856 to 2,210 s each on 16 vCPUs (AMD EPYC, Intel Xeon)."]}